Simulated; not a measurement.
{"formula": "Sr2BiTaO6", "space_group": "C2/m", "property": "phonon spectrum", "method": {"name": "harmonic phonons by finite displacements in r²SCAN", "program": "Our DFT code for the forces and phonopy 4.13 for the interpolation, with our own scripts for the force constants and sums", "known_error": "In our tests of r²SCAN, 11 of 136 crystals with a measured structure had an imaginary mode, and in 7 crystals whose lowest mode was at 20i to 73i cm⁻¹, VASP's lay within 9 cm⁻¹ of it."}, "notes": ["The force constants are from frozen waves at 6 distinct wavevectors, on a superlattice that is at least 11 Å across.", "The LO–TO splitting is from Born charges and ε∞ found by perturbation theory in our DFT code with r²SCAN.", "The zone's boundary is listed only where a wave doubles the cell.", "The dispersion's lines are in the reciprocal axes of the conventional cell, and run from Γ up to the wave that doubles the primitive cell. A point with * is interpolated, which is least sure for the lowest branches, and can make a real mode imaginary. At ζ = 0 the longitudinal modes have their shift for that direction.", "A negative frequency is an imaginary one.", "Wavevectors q are in the reciprocal axes of the conventional cell.", "The vibrations are calculated without spin–orbit coupling, which can shift them with such heavy atoms.", "The remaining notes are on the crystal's structure and ground state.", "With spin–orbit coupling a gap in r²SCAN is usually too narrow, so it needn't be nearer the real one than the gap without."], "caution": "Some of these results are doubtful; see the notes after them.", "structure": {"cell": {"a": 10.141, "b": 5.917, "c": 5.974, "beta": 124.45}, "sites": [["Sr", "4i", 0.2465, 0, 0.7284], ["Bi", "2a", 0, 0, 0], ["Ta", "2d", 0, 0.5, 0.5], ["O", "4i", 0.2747, 0, 0.1713], ["O", "8j", 0.0597, 0.2647, 0.3338]], "relaxed_in": "r²SCAN", "starting_structure": "a calculated one, made by putting other elements into a structure from the Materials Project or the Crystallography Open Database and relaxing it with the learned potential PET-OMat"}, "values": {"has_imaginary_modes": true, "most_imaginary_frequency_cm-1": -82, "most_imaginary_at": "q = (1, 0, 0)", "highest_frequency_cm-1": 784, "optical_frequencies_at_gamma_cm-1": [22, 60, 79, 110, 118, 125, 134, 136, 154, 165, 173, 177, 194, 223, 249, 259, 279, 283, 380, 385, 400, 408, 419, 443, 542, 560, 768], "frequencies_at_zone_boundary_cm-1": {"q = (1, 0, 0)": [-82, -22, 32, 60, 66, 80, 88, 102, 117, 121, 132, 141, 164, 177, 214, 225, 227, 258, 297, 302, 337, 347, 381, 416, 426, 435, 470, 561, 655, 766], "q = (0, 0, 1/2)": [-66, 39, 57, 82, 88, 90, 103, 114, 124, 142, 154, 163, 173, 175, 204, 216, 244, 274, 285, 318, 354, 369, 396, 417, 478, 484, 513, 514, 679, 750], "q = (1, 0, 1/2)": [-51, 51, 70, 77, 77, 82, 104, 107, 152, 157, 167, 168, 170, 172, 185, 203, 267, 274, 296, 309, 343, 378, 411, 428, 470, 472, 503, 516, 683, 749], "q = (1/2, 1/2, 1/2)": [-35, 47, 67, 69, 78, 88, 100, 111, 113, 117, 134, 139, 153, 199, 208, 219, 238, 248, 280, 289, 350, 350, 368, 416, 428, 432, 455, 551, 677, 760], "q = (1/2, 1/2, 0)": [17, 48, 58, 79, 90, 105, 110, 137, 141, 146, 152, 161, 173, 189, 207, 213, 256, 284, 304, 340, 353, 377, 383, 390, 461, 493, 496, 530, 681, 749]}, "dispersion_cm-1": {"(ζ, 0, 0)": {"ζ = 0": [0, 0, 0, 22, 79, 109, 118, 118, 125, 134, 154, 165, 173, 177, 181, 194, 249, 257, 279, 283, 369, 380, 385, 400, 419, 442, 542, 560, 635, 768], "ζ = 1/2*": [-68, 62, 68, 80, 83, 102, 114, 119, 123, 139, 144, 156, 159, 190, 207, 224, 236, 264, 272, 321, 367, 372, 393, 416, 427, 469, 499, 586, 667, 784], "ζ = 1": [-82, -22, 32, 60, 66, 80, 88, 102, 117, 121, 132, 141, 164, 177, 214, 225, 227, 258, 297, 302, 337, 347, 381, 416, 426, 435, 470, 561, 655, 766]}, "(0, ζ, 0)": {"ζ = 0": [0, 0, 0, 60, 79, 91, 110, 118, 134, 136, 148, 154, 165, 173, 192, 222, 223, 259, 279, 283, 322, 380, 385, 408, 419, 443, 542, 560, 663, 768], "ζ = 1/2*": [-27, 33, 61, 66, 87, 93, 106, 117, 127, 140, 143, 172, 175, 185, 201, 219, 235, 271, 290, 311, 339, 374, 384, 404, 407, 467, 498, 515, 667, 739], "ζ = 1": [-82, -22, 32, 60, 66, 80, 88, 102, 117, 121, 132, 141, 164, 177, 214, 225, 227, 258, 297, 302, 337, 347, 381, 416, 426, 435, 470, 561, 655, 766]}, "(0, 0, ζ)": {"ζ = 0": [0, 0, 0, 22, 79, 93, 118, 125, 132, 134, 147, 154, 173, 177, 182, 194, 245, 249, 273, 283, 374, 380, 385, 400, 419, 429, 542, 560, 657, 768], "ζ = 1/4*": [-39, 42, 54, 79, 84, 104, 108, 111, 128, 140, 140, 152, 160, 192, 204, 224, 238, 250, 262, 296, 368, 376, 381, 419, 423, 457, 533, 553, 664, 764], "ζ = 1/2": [-66, 39, 57, 82, 88, 90, 103, 114, 124, 142, 154, 163, 173, 175, 204, 216, 244, 274, 285, 318, 354, 369, 396, 417, 478, 484, 513, 514, 679, 750]}}, "density_of_states": {"bin_width_cm-1": 40, "percent_of_modes": [2, 10, 12, 12, 8, 7, 7, 5, 4, 6, 6, 5, 3, 3, 0, 0, 2, 1, 2, 2], "percent_imaginary": 2.0}, "mean_frequency_cm-1": null, "zero_point_energy_meV_per_atom": null, "vibrational_entropy_J_per_K_mol_atoms": null, "isochoric_heat_capacity_J_per_K_mol_atoms": null}, "ground_state": {"method": "r²SCAN", "program": "our DFT code", "energy_above_hull_meV_per_atom": 46, "magnetic_order": "none"}, "notes_on_the_results": {"notes": ["There are imaginary modes at 4 of the 6 wavevectors that were calculated. The lowest calculated mode is 82i cm⁻¹ at the zone-boundary point q = (1, 0, 0). It has 50% of its kinetic energy on Sr and 50% on O, and moves the atoms mostly along b. O moves furthest. So the crystal would distort at 0 K, unless zero-point motion prevents it. Heat can make such a structure stable, which harmonic phonons can't show.", "The optical frequencies at Γ are without the shift of the longitudinal modes, which takes none above the highest.", "The sums over the modes don't count as values, since they need every mode to be real. With every imaginary mode, which is 2.0% of all, taken as a real one of the same size, the sums over the zone give a mean frequency of 264 cm⁻¹, a zero-point energy of 49.1 meV per atom, and at 298 K an entropy of 28.2 and a heat capacity of 21.1 J/(K·mol of atoms). The lowest gap in the spectrum runs from 586 to 636 cm⁻¹.", "The remaining notes are on the crystal's structure and ground state.", "Without spin–orbit coupling, a wide gap in r²SCAN of an oxide of Bi is typically within about 10% of the measured edge of absorption."]}, "run_times": {"this_property": ["Our DFT code, r²SCAN single point, 23 runs (10 atoms, 128 k-points): 11 to 20 s each on 4 vCPUs (AMD EPYC), summing to 6.8 min.", "Our DFT code, r²SCAN single point, 62 runs (20 atoms, 64 k-points): 9 to 17 s each on 16 vCPUs (AMD EPYC), summing to 13 min.", "Our DFT code, r²SCAN DFPT permittivity and Born charges with their ground state (10 atoms, 5×5×5 k-mesh, further k-points of its own for the field's response): 23 s on 16 vCPUs (AMD EPYC).", "phonopy, phonon spectrum and thermal properties from given force constants (10 atoms): 3 s on 4 vCPUs (Intel Xeon).", "phonopy, phonon density of states from given force constants (10 atoms): 2 s on 4 vCPUs (Intel Xeon).", "phonopy, phonon dispersion from given force constants (10 atoms): 1 s on 4 vCPUs (Intel Xeon).", "Together these used 4.0 vCPU-hours."]}}